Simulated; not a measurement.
{"formula": "GaV4Se8", "space_group": "F-43m", "property": "optical response and colour of a metal", "method": {"name": "r²SCAN", "program": "dft", "known_error": "In our tests on 21 metals, its reflectance near 633 nm missed the measured one by 4 percentage points in the median, but by 19 to 28 in copper, TiN and AuAl₂, and in an earlier test by 38 in VN."}, "notes": ["The spectrum is that of independent particles, without local fields or spin–orbit coupling. The free electrons' damping isn't calculated, but taken as 0.1 eV. The transitions between bands are smeared by 0.1 eV, and their lifetimes, which would smooth peaks and dips, are left out.", "A reflectance is a flat surface's at normal incidence, and the colour is that of its mirror reflection in daylight. They and ε are means over polarisations. The film is free-standing and has that mean ε, and the sunlight is AM1.5G. The sphere is far smaller than the wavelength, and a value for a range is a mean over photon energy. The dip is the lowest clear local minimum from 390 to 750 nm, and its place is only rough.", "These are the figures of the magnetic order that is given, and can change much with that order. The plasma energy and colour can be far off if the moments are false.", "The remaining notes are on the crystal's structure and ground state.", "r²SCAN can give a metal moments that are too large, or that the real one lacks, and can choose the wrong order."], "caution": "Some of these results are doubtful; see the notes after them.", "values": {"unscreened_plasma_energy_of_free_electrons_eV": null, "lowest_plasmon_eV": null, "interband_onset_eV": 0.41, "reflectance_percent": {"450 nm": 38, "550 nm": 41, "633 nm": 39, "650 nm": 40}, "permittivity_at_633_nm": {"ε1": 14, "ε2": 9.8}, "dip_in_reflectance": {"wavelength_nm": 400, "reflectance_percent": 34}, "interband_ε2": {"0.5 eV": 3.2, "0.75 eV": 1.5, "1 eV": 4.4, "1.25 eV": 8.0, "1.5 eV": 3.3, "2 eV": 9.7, "3 eV": 9.2, "5 eV": 9.5}, "colour_CIELAB": {"L*": 70, "a*": -3, "b*": 3, "C*": 4}, "sunlight_absorbed_by_an_opaque_piece_percent": 61, "daylight_through_a_10_nm_film_percent": 32, "absorption_of_a_small_sphere_in_water_um2_per_um3": {"400 to 700 nm": 9.8, "700 to 1350 nm": 2.2}, "mean_interband_ε2_from_800_to_2500_nm": 4.9}, "structure": {"cell": {"a": 10.202}, "sites": [["Ga", "4a", 0, 0, 0], ["V", "16e", 0.396, 0.396, 0.396], ["Se", "16e", 0.1365, 0.1365, 0.1365], ["Se", "16e", 0.6307, 0.6307, 0.6307]], "relaxed_in": "r²SCAN", "starting_structure": "a measured one from the Crystallography Open Database"}, "measured": ["The measured band gap is 0.175 eV, rising to 0.21 eV on cooling, at 300 K, from the optical conductivity's edge, on a single crystal, taken here to be of the form with space group F-43m (Reschke et al., arXiv:1912.11079, 2019).", "A measured gap includes the effects of vibrations and of spin–orbit coupling, which usually narrow it, and an optical one is lower again by the exciton's binding. Where the gap is indirect, a value that isn't said to be direct or indirect may be the lowest direct gap."], "ground_state": {"method": "r²SCAN", "program": "dft", "energy_above_hull_meV_per_atom": 1, "magnetic_order": "ferromagnetic"}, "notes_on_the_results": {"notes": ["A gap has been measured in this crystal, though the bands that are used here have none. So it may really be no metal, and the results hold only for the calculated state.", "In this method it is a semimetal, whose few free carriers depend on how the Fermi level is smeared. Their plasma energy comes out under 0.1 eV, which is too rough to count as a value, and the plasmon gets none either.", "Up to 8 eV, the mean ε₂ of the transitions between bands has local peaks of 3.9 at 0.6 eV, 12 at 1.2 eV, 14 at 2.4 eV and 13 at 3.4 eV. It first reaches 1 at 0.41 eV.", "Between 0.5 and 5 eV, a small sphere of it in water absorbs with its most prominent peak at 2.96 eV, where its cross-section for each volume is 16 μm² per μm³ and ε is 6.5 + 9.7i. By 5 eV that cross-section has risen further, to 50. The sphere's plasmon needs ε₁ near −3.5 and a small ε₂.", "The remaining notes are on the crystal's structure and ground state.", "The V ions lie on a symmetry axis and, by a rough count from the net moment, may have their d level partly filled, and no run started from a Jahn–Teller distortion that alternates from ion to ion. So r²SCAN could have missed a gap that needs such a distortion, or an order of the orbitals or charges.", "The ground state's bands, in r²SCAN, touch or overlap only slightly, and that functional can close a real gap."]}, "run_times": {"this_property": ["r²SCAN single point with independent-particle optics (13 atoms, 432 k-points, 96 empty bands, spin-polarised): 4.3 min on 16 vCPUs (AMD EPYC)."]}}